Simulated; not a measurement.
{"material": "A free film of monoclinic (P2₁/c) ZrO2 with (001) faces, 6 layers of cations thick, in a 2×1 cell, at its crystal's own lattice, bare, doped with 1 × (2 N for O and 1 O vacancy) in the cell", "series": ["A free film of ZrO2, 6 layers of cations thick, with 4 in each, at its crystal's own lattice, doped with 1 × (2 N for O and 1 O vacancy) in the cell. What changes is the phase and its face.", "A free film of a compound in the phase monoclinic (P2₁/c) with (001) faces, 6 layers of cations thick, in a 2×1 cell, at its crystal's own lattice, bare, doped with 1 × (2 N for O and 1 O vacancy) in the cell. What changes is the compound.", "A free film of monoclinic (P2₁/c) ZrO2 with (001) faces, 6 layers of cations thick, in a 2×1 cell, at its crystal's own lattice, bare, doped with 1 × (a dopant's neutral group) in the cell. What changes is the dopant."], "method": "Plane-wave PAW DFT in VASP 6.6.1, with static nuclei and a 600 eV cutoff, on a neutral periodic film of Zr24O45N2 with 14 Å of vacuum and a dipole correction. It was cut from the crystal's r²SCAN+rVV10 structure (indexed on a cell of 5.130, 5.234 and 5.291 Å at 90.0°, 99.1° and 90.0°), with a face of 10.259 × 5.234 Å at 90.0°. Energies are on a 1×2 k-mesh that is shifted off Γ. Levels are on a 1×2 one with Γ, which can miss a band's edge, and so are HSE06's energies, as differences from r²SCAN+rVV10's. One-shot HSE06 is HSE06's energy and levels on r²SCAN+rVV10's orbitals, without self-consistency. There is no vibrational energy, substrate or electrode. The cell has 24 cation sites, 4 in each layer, so the dopants aren't dilute. At each depth the learned potential PET-MAD, with an electrostatic term of ours, searched their sites and surroundings, from the undoped film's r²SCAN+rVV10 structure. The dopants stay in the named layers of cations, or for an anion beside them, and anything that only balances their charge may lie about a layer further. The middle is only 2 layers under a face's, so it isn't the bulk. It is both central layers, which dopants may share, so the sign of the vacuum's step there can depend on which the search took. r²SCAN+rVV10 relaxed the lowest few, with every atom free and steps from PET-MAD, and the other functionals' values are single points on the lowest that keeps the phase, or failing that the lowest. For the solution energy the undoped film takes up 2 NH3 and gives off 3 H2O, with molecules as free ones at 0 K. By our own mark, a doped film keeps its phase if the bonds of the half of its cations that lie furthest from the dopants are, as vectors, within 0.16 Å of the undoped film's on average.", "known_errors": ["r²SCAN+rVV10's segregation energies, against 4 estimated from annealed surfaces (Y in ZrO2 and Al2O3, Ca in MgO and Mg in Al2O3): 143% off on average (our mark is 50%), and 3 are too large in size; 4 of 4 have the right sign. This missed our marks. Their trends across dopants, and the solution energies, are unchecked.", "The crystals' ionisation energies in HSE06, one-shot or self-consistent, against 9 from photoemission on oxides and GaN: 7% off on average (our mark is 10%), and 3 are too large in size; the changes between them are 71% off (mark 50%), and 24 of 27 go the right way. This missed our marks.", "A search with twice the effort, from another seed, found a lower form, by over 0.05 eV a cell, in 3 of 35 of the dopants' depths that keep their phase. The largest gain was 1.05 eV a cell, or 70% of their mean solution energy.", "In PBEsol, Quantum ESPRESSO's energies for each area differ from VASP's by 1.1% on average, in 82 of our bare films.", "On average over the 319 of our bare ZrO2 films that had both, one-shot HSE06 differs from self-consistent HSE06 by 0.2% in the energy for each area, +0.05 eV (+0.6%) in the ionisation energy and +0.12 eV (+2.4%) in the gap.", "A dopant's own empty level may be further off. One-shot gaps are wider than self-consistent ones by 10% in TiO2, 32% in CeO2, and within 5% of them in our other compounds that had both.", "A doped film often has several nearly tied forms, and which is lowest can change the vacuum's step by 1 eV, or as much as its whole size."], "doubts": ["Some of these results are doubtful; see the notes after them."], "thickness_at_the_crystal's_density_nm": 1.57, "segregation_energy_eV_per_N": {"about": "The film's energy with the dopants there, over that with them in its middle.", "in the top layer": {"r²SCAN+rVV10": -0.575, "r²SCAN": -0.521, "PBEsol": -0.534, "LDA": -0.657, "one-shot HSE06": -0.484, "methods_agree_on_the_sign": "yes"}, "in the second layer": {"r²SCAN+rVV10": -0.306, "r²SCAN": -0.282, "PBEsol": -0.211, "LDA": -0.248, "one-shot HSE06": -0.263, "methods_agree_on_the_sign": "yes"}}, "about_the_edges": "Against the vacuum beside each face. The film's own edges are its last filled and first empty levels, wherever in the film they lie.", "the_undoped_film's_own_edges_eV": {"r²SCAN+rVV10": {"top": {"ionisation_energy": 8.11, "electron_affinity": 3.84}, "bottom": {"ionisation_energy": 8.11, "electron_affinity": 3.84}, "gap": 4.27}, "one-shot HSE06": {"top": {"ionisation_energy": 8.86, "electron_affinity": 3.36}, "bottom": {"ionisation_energy": 8.87, "electron_affinity": 3.37}, "gap": 5.5}}, "about_the_sites": "Coordinations are Hoppe's effective ones, with their weighted bond lengths, and charges are Bader's. A vacancy's place is the undoped film's O site that is left over when the others are paired with the doped film's anions. Those often move so that two or more sites share the vacancy, and another of them, a few Å away, could then as well have been given.", "with_the_dopants": {"in the top layer": {"search": "PET-MAD relaxed 1202 starts, of which 1 left the phase, and r²SCAN+rVV10 relaxed 4. Of PET-MAD's starts, 3 came from the forms that like dopants or hosts take. The others ended +0.00, +0.00 and +0.00 eV from this one.", "r²SCAN+rVV10_change_in_the_bonds_far_from_them_A": 0.05, "that_change_in_each_layer_from_the_top_A": [0.58, 0.31, 0.14, 0.07, 0.04, 0.04], "solution_energy_eV_per_N": {"r²SCAN+rVV10": 2.673, "r²SCAN": 2.665, "PBEsol": 2.335, "LDA": 2.444, "one-shot HSE06": 2.475, "methods_agree_on_the_sign": "yes"}, "change_from_the_undoped_film_in_the_top's_vacuum_over_the_bottom's_eV": {"r²SCAN": -0.72, "PBEsol": -0.66, "LDA": -0.66}, "the_film's_own_edges_eV": {"r²SCAN+rVV10": {"top": {"ionisation_energy": 6.8, "electron_affinity": 3.15}, "bottom": {"ionisation_energy": 7.52, "electron_affinity": 3.87}, "gap": 3.65}, "one-shot HSE06": {"top": {"ionisation_energy": 7.4, "electron_affinity": 2.74}, "bottom": {"ionisation_energy": 8.12, "electron_affinity": 3.46}, "gap": 4.66}}, "r²SCAN+rVV10_sites": [{"what": "N", "depth_under_the_top_layer_A": 1.23, "as": "1 N on 4 cations at 2.14 Å, -1.69 e"}, {"what": "N", "depth_under_the_top_layer_A": 0.85, "distances_to_those_before_A": [5.24], "as": "1 N on 4 cations at 2.17 Å, -1.71 e"}, {"what": "O vacancy", "distances_to_those_before_A": [5.9, 2.13]}]}, "in the second layer": {"search": "PET-MAD relaxed 943 starts, of which 56 left the phase, and r²SCAN+rVV10 relaxed 3. Of PET-MAD's starts, 5 came from the forms that like dopants or hosts take. The others ended +0.12 and +0.18 (out of the phase) eV from this one.", "r²SCAN+rVV10_change_in_the_bonds_far_from_them_A": 0.02, "that_change_in_each_layer_from_the_top_A": [0.42, 0.24, 0.07, 0.03, 0.02, 0.01], "solution_energy_eV_per_N": {"r²SCAN+rVV10": 2.943, "r²SCAN": 2.903, "PBEsol": 2.658, "LDA": 2.852, "one-shot HSE06": 2.696, "methods_agree_on_the_sign": "yes"}, "change_from_the_undoped_film_in_the_top's_vacuum_over_the_bottom's_eV": {"PBEsol": -1.14, "LDA": -1.14}, "the_film's_own_edges_eV": {"r²SCAN+rVV10": {"top": {"ionisation_energy": 6.52, "electron_affinity": 2.69}, "bottom": {"ionisation_energy": 7.77, "electron_affinity": 3.94}, "gap": 3.83}, "one-shot HSE06": {"top": {"ionisation_energy": 7.07, "electron_affinity": 2.34}, "bottom": {"ionisation_energy": 8.32, "electron_affinity": 3.59}, "gap": 4.73}}, "r²SCAN+rVV10_sites": [{"what": "N", "depth_under_the_top_layer_A": 1.59, "as": "1 N on 3 cations at 2.07 Å, -1.65 e"}, {"what": "N", "depth_under_the_top_layer_A": 3.21, "distances_to_those_before_A": [5.78], "as": "1 N on 3 cations at 2.04 Å, -1.58 e"}, {"what": "O vacancy", "depth_under_the_top_layer_A": -1.1, "distances_to_those_before_A": [3.51, 5.51]}]}, "in the middle": {"search": "PET-MAD relaxed 952 starts, of which 197 left the phase, and r²SCAN+rVV10 relaxed 6. Of PET-MAD's starts, 4 came from the forms that like dopants or hosts take. The others ended -0.43 (out of the phase), -0.24 (out of the phase), +0.11, +0.15 and +0.22 eV from this one.", "r²SCAN+rVV10_change_in_the_bonds_far_from_them_A": 0.06, "that_change_in_each_layer_from_the_top_A": [0.08, 0.1, 0.32, 0.22, 0.06, 0.03], "solution_energy_eV_per_N": {"r²SCAN+rVV10": 3.249, "r²SCAN": 3.185, "PBEsol": 2.869, "LDA": 3.1, "one-shot HSE06": 2.959, "methods_agree_on_the_sign": "yes"}, "change_from_the_undoped_film_in_the_top's_vacuum_over_the_bottom's_eV": {"PBEsol": -0.13, "LDA": -0.13}, "the_film's_own_edges_eV": {"r²SCAN+rVV10": {"top": {"ionisation_energy": 7.58, "electron_affinity": 4.12}, "bottom": {"ionisation_energy": 7.73, "electron_affinity": 4.27}, "gap": 3.47}, "one-shot HSE06": {"top": {"ionisation_energy": 8.18, "electron_affinity": 3.7}, "bottom": {"ionisation_energy": 8.33, "electron_affinity": 3.85}, "gap": 4.48}}, "r²SCAN+rVV10_sites": [{"what": "N", "depth_under_the_top_layer_A": 6.34, "as": "1 N on 4 cations at 2.15 Å, -1.64 e"}, {"what": "O vacancy", "depth_under_the_top_layer_A": 5.89, "distances_to_those_before_A": [4.02]}, {"what": "N", "depth_under_the_top_layer_A": 6.52, "distances_to_those_before_A": [5.59, 2.23], "as": "1 N on 4 cations at 2.19 Å, -1.73 e"}]}}, "r²SCAN+rVV10_structure_with_the_dopants_in_the_top_layer": {"cell_A": [[10.259, 0.0, 0.0], [0.0, 5.234, 0.0], [0.0, 0.0, 29.5]], "fractional_positions": {"O": "0.7117 0.7030 0.7620; 0.9660 0.1780 0.7468; 0.5268 0.1647 0.7443; 0.4215 0.6502 0.7112; 0.9374 0.6908 0.7005; 0.7427 0.2588 0.6837; 0.1877 0.7212 0.6710; 0.5021 0.2952 0.6567; 0.9960 0.2777 0.6527; 0.4498 0.8461 0.6257; 0.9668 0.7951 0.6105; 0.2757 0.2449 0.5927; 0.7806 0.2593 0.5915; 0.2375 0.7315 0.5833; 0.7323 0.7471 0.5816; 0.5475 0.1751 0.5640; 0.0480 0.1753 0.5634; 0.5041 0.6746 0.5266; 0.0092 0.6808 0.5214; 0.3197 0.2340 0.5043; 0.8199 0.2365 0.5027; 0.2765 0.7476 0.4948; 0.7774 0.7463 0.4924; 0.5872 0.3017 0.4751; 0.0876 0.2979 0.4744; 0.5565 0.7914 0.4326; 0.0529 0.7900 0.4301; 0.3605 0.2423 0.4157; 0.8596 0.2471 0.4143; 0.3192 0.7320 0.4069; 0.8201 0.7423 0.4021; 0.1238 0.1908 0.3861; 0.6222 0.2127 0.3856; 0.1215 0.7258 0.3362; 0.6187 0.7691 0.3342; 0.8925 0.2491 0.3286; 0.3781 0.1753 0.3273; 0.3798 0.6865 0.3225; 0.8756 0.7551 0.3116; 0.1634 0.2822 0.2937; 0.6551 0.3273 0.2924; 0.1023 0.7809 0.2462; 0.3921 0.8275 0.2412; 0.6705 0.8225 0.2408; 0.9028 0.2806 0.2380", "Zr": "0.8132 0.9478 0.7252; 0.6033 0.4975 0.7195; 0.0737 0.4073 0.7097; 0.4071 0.0240 0.6991; 0.3339 0.5208 0.6414; 0.8386 0.5462 0.6393; 0.1289 0.0148 0.6272; 0.6375 0.0426 0.6262; 0.3853 0.9563 0.5519; 0.8897 0.9493 0.5491; 0.1664 0.4466 0.5367; 0.6688 0.4497 0.5363; 0.4275 0.5340 0.4619; 0.9290 0.5310 0.4594; 0.2086 0.0286 0.4475; 0.7110 0.0406 0.4467; 0.4696 0.9470 0.3724; 0.9742 0.9493 0.3692; 0.2561 0.4346 0.3580; 0.7435 0.4682 0.3566; 0.2499 0.9244 0.2823; 0.0109 0.5073 0.2775; 0.5359 0.6398 0.2737; 0.7876 0.0606 0.2726", "N": "0.2401 0.2218 0.6847; 0.6935 0.7654 0.6718"}}, "notes_on_the_results": {"doubts": ["The film with the dopants in the middle is only metastable. Another, in which the bonds far from them change by 0.36 Å, lies 0.43 eV a cell lower in r²SCAN+rVV10. No barrier towards the lower film was calculated, so this one may only rest on a shoulder on the way there.", "With the dopants in the second layer, the O vacancy has ended at or partly at the top face, so the values there include its own segregation.", "The undoped film may have such a lower form too, whether or not its own record has found one, so this doesn't show that the dopants cause it."]}, "run_times": ["a crystal's r²SCAN+rVV10 relaxation in VASP, with steps from PET-MAD, 10 runs (12 to 24 atoms): 274 to 1,537 s each on 16 vCPUs (AMD EPYC, Intel Xeon).", "a search of the faces with the learned potential PET-MAD, 4 runs (36 to 72 atoms): 185 to 308 s each on 16 vCPUs (AMD EPYC, Intel Xeon).", "a film's r²SCAN+rVV10 relaxation in VASP, with steps from PET-MAD, 19 runs (36 to 72 atoms): 556 to 2,298 s each on 16 vCPUs (AMD EPYC, Intel Xeon).", "a crystal's r²SCAN+rVV10 relaxation in VASP, with steps from PET-MAD, 2 runs (12 atoms): 330 to 446 s each on 8 vCPUs (Intel Xeon).", "a search of the dopants' sites with the learned potential PET-MAD, 12 runs (71 atoms): 330 to 559 s each on 32 vCPUs (AMD EPYC, Intel Xeon).", "a search of the dopants' sites with the learned potential PET-MAD, 7 runs (71 atoms): 16 to 127 s each on 8 vCPUs (AMD EPYC, Intel Xeon).", "a film's single points in VASP, in r²SCAN+rVV10, r²SCAN, PBEsol and the LDA, with Bader's charges by critic2, 4 runs (71 to 72 atoms): 1,791 to 2,885 s each on 16 vCPUs (AMD EPYC, Intel Xeon).", "a film's one-shot HSE06 single point in VASP, after one in r²SCAN+rVV10, 4 runs (71 to 72 atoms): 901 to 1,255 s each on 16 vCPUs (AMD EPYC, Intel Xeon).", "a crystal's single points in VASP, in r²SCAN+rVV10, r²SCAN, PBEsol and the LDA, with Bader's charges by critic2 (24 atoms): 558 s on 8 vCPUs (AMD EPYC).", "a crystal's one-shot HSE06 single point in VASP, after one in r²SCAN+rVV10 (24 atoms): 138 s on 16 vCPUs (AMD EPYC).", "a molecule's r²SCAN+rVV10 relaxation in VASP, and its single points in the other functionals, 2 runs (3 to 4 atoms): 344 to 457 s each on 16 vCPUs (AMD EPYC, Intel Xeon)."]}